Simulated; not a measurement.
{"formula": "CaMgSe2", "space_group": "R-3m", "property": "band gap under pressure", "method": {"name": "r²SCAN, from cells of slightly less and more volume with the shape and atoms relaxed, at 0 K", "program": "dft", "known_error": "In our tests of r²SCAN on nine mostly stiff crystals without moments, the gap's dE/d ln V was on average 1.0 eV from the measured one and its dE/dP 7 meV per GPa, though a soft crystal's error per GPa can be many times that."}, "notes": ["The remaining notes are on the crystal's structure and ground state.", "The gap in r²SCAN is typically 20 to 30% too narrow, by our tests."], "structure": {"cell": {"a": 4.034, "c": 19.771}, "sites": [["Ca", "3a", 0, 0, 0], ["Mg", "3b", 0, 0, 0.5], ["Se", "6c", 0, 0, 0.2433]], "relaxed_in": "r²SCAN", "starting_structure": "a calculated one from the Alexandria database"}, "values": {"gap_slope_with_pressure_meV_per_GPa": -40.9, "gap_slope_with_log_volume_eV": 2.39, "least_direct_gap_slope_with_log_volume_eV": -5.69, "hydrostatic_bulk_modulus_GPa": 58.5}, "ground_state": {"method": "r²SCAN", "program": "dft", "energy_above_hull_meV_per_atom": 27, "band_gap_eV": 2.9, "magnetic_order": "none"}, "notes_on_the_results": {"notes": ["With 2% less and more volume (steps of 0.02 in ln V), and the shape and atoms relaxed, the pressure changes by +1.22 and −1.12 GPa, which is a bulk modulus of 58.5 GPa. Each 1% of volume changes a by 0.34% and c by 0.32%.", "The r²SCAN gap changes by −49 meV when squeezed and by +46 meV when stretched, so dE/d ln V is 2.39 eV and dE/dP is −40.9 meV per GPa.", "The least direct gap changes by +114 meV when squeezed and by −114 meV when stretched, so its dE/d ln V is −5.69 eV and its dE/dP is 97.4 meV per GPa."]}, "run_times": {"this_property": ["r²SCAN relaxation in a fixed cell, 5 runs (4 atoms, 500 k-points): from 7 s (1 step) to 10 s (2 steps) on 4 vCPUs (AMD EPYC), summing to 42 s.", "r²SCAN single point with band energies, 3 runs (4 atoms, 108 k-points, bands at 39 k-points): 5 to 6 s each on 4 vCPUs (AMD EPYC), summing to 17 s.", "Together these used 3.9 vCPU-minutes."]}}